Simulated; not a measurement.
{"formula": "CaTiTeO6", "space_group": "P312", "property": "point defect", "of": {"defect": "Ti on Te's site"}, "method": {"name": "r²SCAN supercell at one k-point, searched from several starting structures in PBEsol, relaxed in VASP, given its energies by single points in our DFT code, corrected for its size, and set against HSE06's band edges", "program": "VASP 6.6.1 for the supercells' structures, with our DFT code for their energies, our DFT code for the band edges and the permittivity, and pydefect 0.10.1 for the correction", "known_error": "This sort of defect wasn't checked systematically, but donors' levels deeper than 0.1 eV were 0.4 eV from measured ones on average, and anion vacancies' 0.6 eV, and localised holes were up to 0.8 eV too deep; formation energies were 0.5 eV off for Schottky and Frenkel pairs, nearly all in halides, and a like calculation of neutral oxygen vacancies was 0.8 eV off. All those tests but the oxygen vacancies' had VASP's energies for the supercells, and not our DFT code's. The cells weren't relaxed again in our DFT code, which would usually change the energies only slightly. A capture's relaxation and emission peak are more sensitive to that."}, "notes": ["Charges from +2 to −2 were calculated, in a supercell of 72 atoms whose images lie 10.0 Å apart. There, at one mean-value k-point, away from Γ, VASP relaxed 14 defect structures with PBEsol, and then, with r²SCAN, the best at each charge that the defect held. A relaxation stops, often at its first step in the second functional, once it is predicted to gain under 4 meV more in the first or 8 meV in the second, and that gain is counted. One that runs out of steps may have up to 50 meV left. The size correction (after Kumagai and Oba) uses a static permittivity of 9.3 to 15.8 by axis.", "Where Ti has a partly filled d or f shell, its levels are less sure, since r²SCAN misplaces such a shell.", "This Ti has no valence electron left to give once the defect's charge is −2, so at 0 the further holes are on the host's atoms. Only the nearest neighbours are listed, so longer bonds may be left out. In such a compound of Ti, HSE06's gap may be too wide as well as too narrow, and the levels' depths err with it. The edges' error also passes into the formation energies of charged states, and of those with a shallow or localised carrier.", "The remaining notes are on the crystal's structure and ground state.", "In a wide-gap oxide of Ti, V, Nb, Ta, Mo or W, the gap in r²SCAN is typically 0 to 15% below the measured edge of absorption, by our tests."], "caution": "Some of these results are doubtful; see the notes after them.", "values": {"host_band_gap_eV": 4.29, "stable_charges": [0, -1, -2], "further_charges_may_be_stable": true, "transition_levels": [{"charges": "0/-1", "above_valence_band_eV": null, "below_conduction_band_eV": null}, {"charges": "-1/-2", "above_valence_band_eV": 1.94, "below_conduction_band_eV": 2.36, "kind": "hole localised at the defect"}], "formation_energy_with_fermi_level_at_valence_band_top_eV": {"0": 3.38, "-1": 4.7, "-2": 6.63}, "formation_energy_with_fermi_level_in_mid_gap_eV": 2.34, "growth_for_these_energies": {"favours_the_defect": "most", "chemical_potentials_from_elements_at_0_K_eV": {"Ti": -7.78, "Te": -1.41}, "in_equilibrium_with": ["O₂ gas at 1000 K and 1 bar", "solid CaTi₂O₅ (structure by analogy)"]}, "opposite_growth": {"chemical_potentials_from_elements_at_0_K_eV": {"Ti": -7.86, "Te": -1.03}, "in_equilibrium_with": ["O₂ gas at 1000 K and 1 bar", "solid CaTe₂O₅ from the Materials Project"], "adds_to_formation_energy_eV": 0.47}, "unpaired_electrons": {"0": 0, "-1": 1, "-2": 0}, "capture_of_a_carrier": {"charge_before": -1, "captures": "electron", "zero_phonon_line_eV": 2.36, "relaxation_energy_eV": 1.19, "mean_phonon_energy_meV": 56, "huang_rhys_factor": 21.1, "classical_barrier_to_nonradiative_capture_eV": 0.29, "emission_peak_if_radiative_eV": 1.17, "emission_width_at_300_K_eV": 0.68}}, "structure": {"cell": {"a": 5.16, "c": 5.007}, "sites": [["Ca", "1a", 0, 0, 0], ["Ti", "1d", "1/3", "2/3", 0.5], ["Te", "1f", "2/3", "1/3", 0.5], ["O", "6l", 0.3758, 0.0061, 0.7131]], "relaxed_in": "r²SCAN", "starting_structure": "a calculated one, made by putting other elements into a structure from the Materials Project or the Crystallography Open Database and relaxing it with the learned potential PET-OMat"}, "ground_state": {"method": "r²SCAN", "program": "our DFT code", "energy_above_hull_meV_per_atom": 0, "magnetic_order": "none"}, "notes_on_the_results": {"notes": ["Aligned by the mean electrostatic potential, HSE06's valence-band top lies 0.78 eV below r²SCAN's, and its conduction-band bottom 0.46 eV above r²SCAN's, whose gap is 3.06 eV with the supercell's settings. These values leave out spin–orbit coupling, which hardly changes the ground state's gap. Unless it is said below, a deep level stays put while those edges move, so its depth changes by that edge's shift.", "The formation energies and levels are from single points in our DFT code with r²SCAN, at the same k-point, on the structures that VASP relaxed: the perfect cell's and the defect's at charges of +2, +1, 0 and −2, and also as the trapped hole distorts it. The elements' energies are our DFT code's too, as the chemical potentials are. The structures, the spins, the orbitals that decide which states count and the relaxation that follows a capture are VASP's. So are r²SCAN's own gap and band edges above, and the energy by which the perfect crystal traps a carrier, which therefore compares only roughly with the energies here.", "The level (0/−1) isn't settled, since if the localised hole comes out too deep, it comes out too near the valence band. The crossing (0/−2) doesn't depend on that, and lies 1.62 eV above the valence-band top. At the level (−1/−2) the hole is localised on a single O (one with 1 Ca, 1 Te and 1 Ti neighbours). Its energy is taken from the orbital that it empties, in the distorted cell with that orbital filled, since r²SCAN would spread it out, and moves with the valence-band top from r²SCAN to HSE06.", "At a charge of −2, it has 6 O at 1.97 Å, where Te had 6 O at 1.93 Å. At a charge of 0, it has 6 O at 1.84 to 2.03 Å, where Te had 6 O at 1.93 Å, and lies 0.4 Å off the site, and two O have formed a bond of 1.52 Å. At a charge of +1, with one unpaired electron and 75% of the atoms' spin on two O, it has 6 O at 1.81 to 2.11 Å, where Te had 6 O at 1.93 Å, and lies 0.5 Å off the site, and two O have formed a bond of 1.41 Å. At a charge of −1 the defect has the localised hole. 68% of its orbital is on one O, with 20% on another O nearby. The first O's bond to Te, of 1.90 Å, lengthens by 0.06 Å, its bond to Ti, of 2.10 Å, lengthens by 0.18 Å, and its bond to Ca, of 2.33 Å, lengthens by 0.08 Å.", "At a charge of −1 the defect can capture an electron from the conduction-band bottom, which frees 2.36 eV. The atoms then move, by 2.4 amu^½ Å in mass-weighted distance, and give 1.19 eV to phonons, so the emission peaks at 1.17 eV. Of that relaxation, 0.34 eV is the correction for the cell's size, mostly for the ions' polarisation beyond it. The motion and its forces are only those within the cell. By the forces that set off that motion, the phonons' mean energy is 56 meV, and so the Huang–Rhys factor is 21. That makes the band 0.61 eV wide at half its height in the cold, and 0.68 eV at 300 K. The two states' parabolas cross 0.29 eV up, which is the classical barrier to capture without light. Any error in HSE06's gap passes into these energies. Stiff modes rule the phonons' mean energy, so the Huang–Rhys factor is a lower bound. This isn't the light of a transition within Ti's own d or f shells, which wasn't calculated. In our tests in GaN, this method's emission peaks were 0.15 to 0.9 eV too low.", "At a charge of +1, but for the move of the valence-band top to HSE06's, holes are bound hardly more deeply than in the perfect crystal, if at all, and may lie on the host. So that charge isn't counted. By this method a hole also traps itself in the perfect crystal, by 0.71 eV, so no more than the rest of its depth binds it to the defect. Whether a charge more positive than 0 is stable isn't known, since that turns on an energy that this method can't give.", "These numbers aren't settled, and are only for information. With the Fermi level at the valence-band top, the formation energy came out at 2.34 eV at a charge of +1. Counted from the valence-band top, the runs put the level (+1/0) at 1.04 eV and the level (0/−1) at 1.31 eV.", "O₂ is taken as no richer than at 1000 K and 1 bar, and all else is at 0 K. With the Fermi level less than 0.98 eV below the conduction-band bottom its energy is below zero, so it would form until it had pushed the Fermi level back."]}, "run_times": {"this_property": ["Our DFT code, r²SCAN single point (9 atoms, 96 k-points): 6 s on 4 vCPUs (AMD EPYC).", "Our DFT code, HSE06 single point with band energies (9 atoms, 4×4×4 k-mesh, bands at 2 k-points): 20 s on 16 vCPUs (AMD EPYC).", "Our DFT code, r²SCAN single point with band energies (9 atoms, 6×6×6 k-mesh, bands at 4 k-points): 8 s on 4 vCPUs (AMD EPYC).", "Our DFT code, r²SCAN DFPT Γ-point phonons, permittivity and Born charges with their ground state (9 atoms, 96 k-points, further k-points of its own for the field's response): 18 s on 16 vCPUs (AMD EPYC).", "pydefect, finite-size charge corrections, 22 runs: 2 to 4 s each on 4 vCPUs, summing to 54 s.", "Our DFT code, r²SCAN single point, 6 runs (72 atoms, 1 k-point): from 19 s to 42 s on 4 vCPUs (Intel Xeon), summing to 3.1 min.", "Our DFT code, r²SCAN single point with band energies (9 atoms, 6×6×6 k-mesh, bands at 18 k-points): 12 s on 4 vCPUs (Intel Xeon).", "Its runs, timed or not, include those on the perfect crystal, and any on an element, but not those behind its hull of competing phases."]}}